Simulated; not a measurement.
{"title": "Selective deposition: H₂ [hydrogen] on what MoOF₄ [tetrafluorooxomolybdenum] leaves on Cu₂O(100) with 5.6 bridging OH per nm² (a model of copper's native oxide)", "notation": "A star marks what is bound to the surface. Where an atom is called the face's, it may be the fragment's.", "series": [{"series": "Selective deposition: H₂ [hydrogen] on what MoOF₄ [tetrafluorooxomolybdenum] leaves on each surface", "what_changes": "the surface"}, {"series": "Selective deposition: H₂ [hydrogen] on what each precursor leaves on Cu₂O(100) with 5.6 bridging OH per nm² (a model of copper's native oxide)", "what_changes": "the precursor"}, {"series": "Selective deposition: each co-reactant on what MoOF₄ [tetrafluorooxomolybdenum] leaves on Cu₂O(100) with 5.6 bridging OH per nm² (a model of copper's native oxide)", "what_changes": "the co-reactant"}], "method": {"slab": "The slab was cut from the bulk crystal, with 4 planes of Cu, and an H on each outer O of both sides, so that every Cu is Cu(I) with two bonds. The whole slab was relaxed, and its lower half then held. Three anneals of 1.5 ps from 550 K in r²SCAN+rVV10 found no lower form. It carries the product of the fastest first reaction that was found, O–H* + MoOF₄ → O–MoOF₃* + HF. For this record DFT relaxed all but the 56 held atoms of the slab's 124 (Cu₆₄MoH₁₅O₄₁F₃), in a periodic cell of 11.96 by 11.96 Å at 90° (1.43 nm²) that is 27.5 Å high.", "dft": "Plane-wave PAW DFT, with a cutoff of 570 eV (around which the plane waves fade out), the Γ point alone, Gaussian smearing of 0.01 eV and a dipole correction. Each gas is one molecule in a box, at the same cutoff. Structures were converged on r²SCAN+rVV10's own forces, to 0.03 eV/Å unless a doubt says otherwise, by our optimiser, in which a learned potential only chooses the next point. Each energy is then a single point with a search for lower electronic states, magnetic ones included. The values in HSE06-D3(BJ), optB88-vdW and rev-vdW-DF2 are such single points on r²SCAN+rVV10's structures, and not those methods' own minima or saddles. ωB97M-V was run only where r²SCAN+rVV10 gives the slab a gap of over 1.2 eV in all the states concerned.", "search_for_poses": "The bound state is the lowest unreacted one that the searches for reactions met, so only places near the reacting sites were tried.", "search_for_reactions": "The sorts of reaction were chosen by rule, from the molecule's groups and the face's sites. Each was searched with the potential PET-MAD (PET-MAD-S 1.6, learned from r²SCAN without spin), with D3(BJ) added, from many docked starts at a few sites of each kind, by climbing from half-made bonds and by driving them. A second search with a learned potential proposed further paths. DFT followed the likeliest paths of the likeliest sorts, going by their tops and by how firmly their products are held. A product is its own path's, and a lower one may lie at another site. A saddle has a negative curvature in DFT, and was followed down on both sides. No barrier was searched for between the gas, the bound state and a path's own start. A lower path, or another reaction altogether, may exist.", "states": "All of these are r²SCAN+rVV10's, unless a key names another method. An atom's number is its place in the cell, and a bonded neighbour is any atom within about 1.3 times the sum of the covalent radii, which at a saddle can be a mere contact. Energies count from the surface before the step, with any arriving gas far away. An imaginary wavenumber is from DFT's curvature along a direction that the optimiser's model gave, so its size is a lower limit. Atoms' moments are Hirshfeld's. A slab's gap and edges are those of the whole thin slab at its k-points, surface states and underside included, so they aren't the material's own. Where a molecule has no bound empty level, its LUMO is a state of its box. The dipole is the whole cell's, and is positive where its positive end is on top. Lists of vibrations hold the other atoms still, and so can give a smaller imaginary one. Positions are those of the molecule and the atoms that hold it, with the vacuum along +z."}, "known_errors": ["This method's transition states missed our check against measurements: r²SCAN+rVV10 put 18 of 19, mostly of small molecules on silicon and metals, lower against the gas than experiments do, and was off by 0.38 eV on average (76% of their mean size, or 3.7 decades in a rate at 250 °C), and rev-vdW-DF2 by 0.30 eV (59%). A second check judged r²SCAN+rVV10's mean errors by pass marks that we fixed beforehand. Its measurements are mostly of small molecules, and its desorptions mostly of weakly bound ones, near 200 K. The 55 free-energy barriers to desorption from metals were 22% off, mostly too high, which passes, but is no better than guessing one value for all (rev-vdW-DF2 was 30% off, mostly too low, and misses). Without Au and Ag r²SCAN+rVV10's error is 32%, which would miss. The 31 on bare oxides and graphite were 18% off, which passes (rev-vdW-DF2 was 29% off, and misses). The 20 prefactors of desorption were 1.5 decades off, mostly too high, which only just passes, but is no better than guessing one value for all. The 16 free-energy barriers to a first reaction on metals were 26% off, mostly too low, which misses (rev-vdW-DF2 was 26% off, mostly too low, and misses). The 14 free-energy barriers to a layer's decomposition on metals were 51% off, mostly too high, which misses, and is no better than guessing one value for all (rev-vdW-DF2 was 50% off, and misses). The worst was four times too high, in a perfect layer that left its fragments no free site, and 3 more layers gave no value. The 10 chances that a precursor reacts at a collision were 4.2 decades off, too high in 8, which misses, and is no better than guessing one value for all (rev-vdW-DF2 was 4.0 decades off, too high in 8, and misses). About half of those references are our estimates from the dose that saturates a face, whereas the calculation is for its best site. The 12 chances that H₂ or CH₄ reacts at a collision with a metal were 1.6 decades off, too high in 12, which passes (rev-vdW-DF2 was 1.0 decades off, too high in 10, and passes). The 43 full layers' densities were 27% off, which misses. On metals the outcome was right for 42 of 43 molecules that react on heating, and 18 of 27 that leave whole, which misses. Another 5 of its slowest cases hadn't ended. No rate was checked for a precursor of Mo, Ru or Hf, on a native oxide, or for any precursor on a layer.", "In r²SCAN+rVV10, 39 bound states moved by 0.02 eV on average (1% of the binding), and by 0.2 eV at most. The tops of 34 fastest reactions moved by 0.11 eV (11% of the barrier): four were lower by 0.1 to 0.5 eV, and three were higher, the worst by 0.8 and 1.2 eV. Once a slower reaction's top fell by 0.5 eV, which made it the fastest. Both searches share their potentials and their rules for sites, so they can miss the same path.", "Outside the rates, energies are electronic ones, extrapolated to no smearing, with no zero-point, thermal or entropy terms and no spin–orbit coupling. They hold for this slab and coverage, and the slab's size wasn't varied for this case.", "The face is one ideal slab, without steps, defects or impurities other than any that its description names, and it carries one such molecule in each cell.", "These are calculated steps on ideal slabs, and no forecast of whether or where a film grows, even where the methods agree. A rule that we built on such steps called 22 of 50 published cases of selective deposition rightly (44%), where always saying “no selectivity” gets 25."], "doubts": ["A real native oxide is disordered, can have Cu(II) at its top, and has the metal beneath it. This slab has none of those, and no Cu that lacks a bond.", "The fragment is taken as given. By r²SCAN+rVV10 at 250 °C and 10 Pa it forms at 10^4.2 s⁻¹ for each site. That first reaction has doubts of its own."], "binding": {"value": {"quantity": "adsorption energy, which is negative where it binds. With its sign turned it's the barrier to desorption, if none lies in the way of adsorption", "eV": {"r²SCAN+rVV10": -0.1, "HSE06-D3(BJ)": -0.11, "optB88-vdW": -0.1, "rev-vdW-DF2": -0.07}, "agreement": "The slab's 4 methods with dispersion agree on the sign, and span 0.04 eV, about a value near zero."}, "held_by": "no bond or hydrogen bond, going by distances", "shortest_distances_Å": {"its H to the face's Cu": 3.06}, "states": {"the surface alone": {"bonded_neighbours_Å": {"Cu86": "O75 1.83, O102 1.84, Cu95 2.78", "Cu96": "O75 1.83, O104 1.84, Cu87 2.78"}, "bader_charges_e": {"Cu86": 0.63, "Cu96": 0.63}, "moments_muB": {"cell": 0.0, "Mo120": 0.77}, "gap_eV": {"r²SCAN+rVV10": 0.11, "HSE06-D3(BJ)": 0.44}, "band_edges_from_the_vacuum_eV": {"r²SCAN+rVV10": {"highest_filled": -5.15, "lowest_empty": -5.04}, "HSE06-D3(BJ)": {"highest_filled": -5.94, "lowest_empty": -5.5}}, "dipole_e_Å": -0.79}, "the free molecule": {"bonded_neighbours_Å": {"H125": "H126 0.74"}, "bader_charges_e": {"H125": 0.0}, "homo_lumo_gap_eV": {"r²SCAN+rVV10": 10.91, "HSE06-D3(BJ)": 11.49}}, "the bound molecule": {"bonded_neighbours_Å": {"Cu86": "O75 1.83, O102 1.84, Cu95 2.77", "Cu96": "O75 1.83, O104 1.84, Cu87 2.77", "H125": "H126 0.75"}, "bader_charges_e": {"Cu86": 0.64, "Cu96": 0.64, "H125": 0.01, "sum over the atoms from the gas": 0.0}, "moments_muB": {"cell": 0.0, "Mo120": 0.77}, "gap_eV": {"r²SCAN+rVV10": 0.11, "HSE06-D3(BJ)": 0.44}, "dipole_e_Å": -0.78}}, "vibrations": {"method": "r²SCAN+rVV10, harmonic, with imaginary wavenumbers written as negative", "moving_atoms": "H2", "zero_point_energy_less_the_reactants_eV": 0.05, "wavenumbers_per_cm": [4352, 272, 249, 138, 128, 89]}, "positions_Å": "O75 12.01 11.96 12.95; Cu86 11.95 10.39 13.90; Cu87 9.19 13.38 13.85; Cu95 9.18 10.54 13.85; Cu96 11.95 13.52 13.90; O102 12.01 8.96 15.05; O104 12.01 14.96 15.05; H125 12.59 11.96 16.46; H126 11.87 11.96 16.63"}, "notes_on_the_binding": ["HSE06-D3(BJ)'s values are less sure, since the program warned of the surface alone and the bound molecule (gap may close)."], "reactions": [{"sort": "transfer of its hydrogen to the fragment's F", "equation": "MoOF₃* + H₂ → MoHOF₂* + HF", "reacting_bonds": {"where_the_path's_search_began": "at the grafted Mo, with the molecule's hydrogen going straight to the F", "bonds_to_form": ["H126–F123", "Mo120–H125"], "bonds_to_break": ["H125–H126"], "bonds_free_to_break_or_stay": ["Mo120–F123"]}, "outcome": "One saddle was found on the path.", "values": [{"quantity": "barrier, from the bound molecule to the highest saddle", "eV": {"r²SCAN+rVV10": 1.1, "HSE06-D3(BJ)": 1.05, "optB88-vdW": 1.15, "rev-vdW-DF2": 1.1}, "agreement": "The slab's 4 methods with dispersion span 0.10 eV, or 9% of r²SCAN+rVV10's value."}, {"quantity": "energy of the highest saddle, from the reactants apart", "eV": {"r²SCAN+rVV10": 1.0, "HSE06-D3(BJ)": 0.93, "optB88-vdW": 1.05, "rev-vdW-DF2": 1.03}, "agreement": "The slab's 4 methods with dispersion agree on the sign, and span 0.12 eV, or 12% of r²SCAN+rVV10's value."}, {"quantity": "reaction energy with all the products on the surface, from the reactants apart", "eV": {"r²SCAN+rVV10": 0.9, "HSE06-D3(BJ)": 0.68, "optB88-vdW": 0.91, "rev-vdW-DF2": 0.88}, "agreement": "The slab's 4 methods with dispersion agree on the sign, and span 0.23 eV, or 26% of r²SCAN+rVV10's value."}, {"quantity": "reaction energy with the by-product in the gas, from the reactants apart", "eV": {"r²SCAN+rVV10": 1.4, "HSE06-D3(BJ)": 1.16, "optB88-vdW": 1.41, "rev-vdW-DF2": 1.33}, "agreement": "The slab's 4 methods with dispersion agree on the sign, and span 0.25 eV, or 18% of r²SCAN+rVV10's value."}, {"quantity": "desorption energy of the by-product, which includes the surface's relaxation afterwards, with no barrier searched for", "eV": {"r²SCAN+rVV10": 0.5, "HSE06-D3(BJ)": 0.48, "optB88-vdW": 0.49, "rev-vdW-DF2": 0.44}, "agreement": "The slab's 4 methods with dispersion agree on the sign, and span 0.06 eV, or 12% of r²SCAN+rVV10's value."}], "notes": ["HSE06-D3(BJ)'s values are less sure, since the program warned of the surface before the step, the saddle, the path's end, the adsorbed complex and the surface after the step (gap may close)."], "states": [{"state": "the path's start", "is": "a minimum", "energy_eV": -0.03, "lengths_Å": {"H126–F123": 2.67, "Mo120–H125": 3.58, "H125–H126": 0.74, "Mo120–F123": 1.93}}, {"state": "the saddle", "is": "a saddle", "energy_eV": 1.0, "lengths_Å": {"H126–F123": 1.18, "Mo120–H125": 1.88, "H125–H126": 0.99, "Mo120–F123": 2.57}, "angles_deg": {"H125–H126–F123": 163, "Mo120–F123–H126": 54, "H126–H125–Mo120": 88, "F123–Mo120–H125": 55}, "imaginary_wavenumber_per_cm": 394, "bonded_neighbours_Å": {"Mo120": "O121 1.66, O103 1.92, H125 1.88, H126 2.10, F122 1.95, F124 1.95", "F123": "H126 1.18", "H125": "H126 0.99, Mo120 1.88", "H126": "H125 0.99, F123 1.18, Mo120 2.10"}, "bader_charges_e": {"Mo120": 2.49, "F123": -0.76, "H125": -0.37, "H126": 0.47}, "moments_muB": {"cell": 0.0, "Mo120": 0.84}, "gap_eV": {"r²SCAN+rVV10": 0.11, "HSE06-D3(BJ)": 0.49}, "dipole_e_Å": -0.73}, {"state": "the path's end", "is": "a minimum", "energy_eV": 0.9, "lengths_Å": {"H126–F123": 0.98, "Mo120–H125": 1.78, "H125–H126": 1.29, "Mo120–F123": 3.24}, "bonded_neighbours_Å": {"Mo120": "O121 1.66, O103 1.93, H125 1.78, F122 1.96, F124 1.96", "F123": "H126 0.98", "H125": "Mo120 1.78", "H126": "F123 0.98"}, "bader_charges_e": {"Mo120": 2.43, "F123": -0.78, "H125": -0.41, "H126": 0.66}, "moments_muB": {"cell": 0.0, "Mo120": 0.83}, "gap_eV": {"r²SCAN+rVV10": 0.11, "HSE06-D3(BJ)": 0.46}, "dipole_e_Å": -0.77}, {"state": "the surface after the step", "is": "a minimum", "lengths_Å": {"Mo120–H125": 1.74}, "bonded_neighbours_Å": {"Mo120": "O121 1.67, O103 1.94, H125 1.74, F122 1.98, F124 1.98", "H125": "Mo120 1.74"}, "bader_charges_e": {"Mo120": 2.38, "H125": -0.39}, "moments_muB": {"cell": 0.0, "Mo120": 0.79}, "gap_eV": {"r²SCAN+rVV10": 0.11, "HSE06-D3(BJ)": 0.46}, "band_edges_from_the_vacuum_eV": {"r²SCAN+rVV10": {"highest_filled": -5.17, "lowest_empty": -5.05}, "HSE06-D3(BJ)": {"highest_filled": -5.93, "lowest_empty": -5.48}}, "dipole_e_Å": -0.8}, {"state": "the leaving gas", "is": "a molecule of HF", "lengths_Å": {"H126–F123": 0.92}, "bonded_neighbours_Å": {"F123": "H126 0.92", "H126": "F123 0.92"}, "bader_charges_e": {"F123": -0.72, "H126": 0.72}, "homo_lumo_gap_eV": {"r²SCAN+rVV10": 9.74, "HSE06-D3(BJ)": 10.74}}], "vibrations_at_its_top": {"method": "r²SCAN+rVV10, harmonic, with imaginary wavenumbers written as negative", "moving_atoms": "H3FMoO", "zero_point_energy_less_the_reactants_eV": 0.11, "wavenumbers_per_cm": [3487, 1801, 1661, 1206, 1093, 1040, 935, 736, 484, 444, 326, 290, 187, 177, 132, 125, 112, -382]}, "positions_Å": {"the saddle": "O103 9.03 11.95 14.87; Mo120 8.42 11.96 16.69; O121 9.69 11.96 17.76; F122 8.05 10.06 16.43; F123 5.97 11.96 15.91; F124 8.06 13.86 16.42; H125 6.92 11.97 17.83; H126 6.34 11.96 17.03", "the surface after the step": "O103 9.41 11.96 15.02; Mo120 8.04 11.97 16.40; O121 8.41 11.97 18.02; F122 7.95 10.02 16.08; F124 7.97 13.92 16.07; H125 6.33 11.98 16.10"}}, {"sort": "transfer of its hydrogen to the fragment's O", "equation": "MoOF₃* + H₂ → MoHF₃(OH)*", "reacting_bonds": {"where_the_path's_search_began": "at the grafted Mo, with the molecule's hydrogen going straight to the O", "bonds_to_form": ["H126–O121", "Mo120–H125"], "bonds_to_break": ["H125–H126"]}, "outcome": "One saddle was found on the path. The product has a lower form, which DFT relaxed from another start, and the way to it wasn't calculated. The reaction energy is that form's.", "values": [{"quantity": "barrier, from the bound molecule to the highest saddle", "eV": {"r²SCAN+rVV10": 1.53, "HSE06-D3(BJ)": 1.68, "optB88-vdW": 1.67, "rev-vdW-DF2": 1.59}, "agreement": "The slab's 4 methods with dispersion span 0.15 eV, or 10% of r²SCAN+rVV10's value."}, {"quantity": "energy of the highest saddle, from the reactants apart", "eV": {"r²SCAN+rVV10": 1.44, "HSE06-D3(BJ)": 1.57, "optB88-vdW": 1.57, "rev-vdW-DF2": 1.52}, "agreement": "The slab's 4 methods with dispersion agree on the sign, and span 0.13 eV, or 9% of r²SCAN+rVV10's value."}, {"quantity": "reaction energy with all the products on the surface, from the reactants apart", "eV": {"r²SCAN+rVV10": 0.61, "HSE06-D3(BJ)": 0.72, "optB88-vdW": 0.66, "rev-vdW-DF2": 0.57}, "agreement": "The slab's 4 methods with dispersion agree on the sign, and span 0.15 eV, or 25% of r²SCAN+rVV10's value."}], "notes": ["HSE06-D3(BJ)'s values are less sure, since the program warned of the surface before the step, the saddle, the path's end and the adsorbed complex (gap may close, dispersion reference change)."], "states": [{"state": "the saddle", "is": "a saddle", "energy_eV": 1.44, "lengths_Å": {"H126–O121": 1.15, "Mo120–H125": 1.86, "H125–H126": 1.2}, "angles_deg": {"H125–H126–O121": 136, "H126–H125–Mo120": 73}, "imaginary_wavenumber_per_cm": 1246, "bonded_neighbours_Å": {"Mo120": "O121 1.79, O103 1.92, H125 1.86, H126 1.91, F122 1.96, F124 1.96, F123 1.99", "O121": "H126 1.15, Mo120 1.79", "H125": "Mo120 1.86", "H126": "O121 1.15, Mo120 1.91"}, "bader_charges_e": {"Mo120": 2.57, "O121": -0.93, "H125": -0.36, "H126": 0.46, "sum over the atoms from the gas": 0.1}, "moments_muB": {"cell": 0.0, "Mo120": 0.85}, "gap_eV": {"r²SCAN+rVV10": 0.11, "HSE06-D3(BJ)": 0.51}, "dipole_e_Å": -0.76}, {"state": "the settled product", "bonded_neighbours_Å": {"Mo120": "H125 1.78, O103 1.83, O121 1.86, F124 1.90, F123 1.91, F122 2.02", "O121": "H126 0.97, Mo120 1.86", "H125": "Mo120 1.78, Cu82 1.84", "H126": "O121 0.97"}, "bader_charges_e": {"Mo120": 2.6, "O121": -1.02, "H125": -0.3, "H126": 0.61}, "gap_eV": {"r²SCAN+rVV10": 0.5, "HSE06-D3(BJ)": 1.19}, "dipole_e_Å": -0.45}]}], "rates": {"about": "Rates are by transition-state theory, from each named method's energies on r²SCAN+rVV10's structures, with a value for each temperature. The spread is the range of the methods' logarithms. rev-vdW-DF2 and optB88-vdW are close kin, so their agreement shows little. Gases are ideal, with their translation, rigid rotation, symmetry number and spin. Calculated vibrations are r²SCAN+rVV10's harmonic ones, of the whole molecule and of the surface's light atoms that it engages. A small imaginary one counts as real, and any under 50 cm⁻¹ is raised to that. Estimated vibrations come from a rule of ours, which turns a gas's rigid motions into soft vibrations and is fitted to calculated ones, so their prefactors are only typical ones. On 919 calculated states, most of them outside that fit, it misses the free energy's thermal part by 12% on average (about 13-fold in a rate at 280 °C), and by far more with bulky ligands, so it's shifted to match a like calculated state where there is one. Where H₂ meets a precursor's fragment, the estimate for a top or an added product is instead the median of the like calculated ones, which misses those by 7% on average. Every site is taken to cover 0.2 nm², to match the calculated one, to ignore its neighbours and to trap each molecule that strikes it while it's empty. Desorption follows from that by detailed balance. “At once” marks a constant over kT/h, about 10¹³ s⁻¹, where this theory fails and no spread is given. A reaction's rate is how fast an unreacted site is converted for good, if that were its only reaction. A product can fall back until its by-product leaves, or until a further step uses it up, which is assumed to take a second. Only the time that a site spends unreacted is counted, so a rate can exceed that step's. The rate includes the wait for a molecule, so it can't exceed the collisions, and methods that all reach that limit may still differ on the barrier. Tunnelling, other conformers and a weakly bound molecule's free gliding are left out, so the spread isn't the whole error. These are single steps on an ideal face, and not rates of growth.", "celsius": [150, 250, 350, 450], "gas_pressure_Pa": 10, "log10_collisions_with_a_site_per_second": [5.3, 5.2, 5.2, 5.1], "the_whole_molecule": {"vibrations": "calculated", "entropy_of_adsorption_J_per_mol_K_at_250_C_and_1_bar": -71, "desorption": {"log10_prefactor_per_second_at_250_C": 12.7, "arrhenius_activation_energy_eV_at_250_C": {"r²SCAN+rVV10": 0.01, "optB88-vdW": 0.01, "HSE06-D3(BJ)": 0.02}, "log10_rate_constant_per_second": {"r²SCAN+rVV10": [12.6, 12.6, 12.6, 12.6], "rev-vdW-DF2": [12.9, 12.8, 12.8, 12.8], "optB88-vdW": [12.5, 12.6, 12.6, 12.6], "HSE06-D3(BJ)": [12.4, 12.5, 12.5, 12.5], "spread": [0.5, 0.3, 0.3, 0.3]}}, "log10_share_of_sites_taken_if_it_did_not_react": {"r²SCAN+rVV10": [-7.3, -7.4, -7.4, -7.4], "rev-vdW-DF2": [-7.6, -7.6, -7.6, -7.6], "optB88-vdW": [-7.3, -7.4, -7.4, -7.4], "HSE06-D3(BJ)": [-7.1, -7.2, -7.3, -7.3], "spread": [0.5, 0.4, 0.3, 0.3]}}, "reactions": [{"equation": "MoOF₃* + H₂ → MoHOF₂* + HF", "vibrations": "calculated", "over_its_transition_state_from_the_bound_molecule": {"log10_prefactor_per_second_at_250_C": 10.1, "arrhenius_activation_energy_eV_at_250_C": {"r²SCAN+rVV10": 1.06, "rev-vdW-DF2": 1.07, "optB88-vdW": 1.12, "HSE06-D3(BJ)": 1.02}, "log10_rate_constant_per_second": {"r²SCAN+rVV10": [-2.6, -0.1, 1.5, 2.7], "rev-vdW-DF2": [-2.6, -0.2, 1.5, 2.7], "optB88-vdW": [-3.2, -0.7, 1.0, 2.3], "HSE06-D3(BJ)": [-2.0, 0.3, 1.9, 3.0], "spread": [1.2, 1.0, 0.9, 0.7]}}, "log10_reverse_rate_constant_per_second": {"r²SCAN+rVV10": [11.9, 12.0, 12.0, 12.1], "rev-vdW-DF2": [11.4, 11.6, 11.7, 11.8], "optB88-vdW": [11.4, 11.6, 11.7, 11.8], "HSE06-D3(BJ)": [10.1, 10.5, 10.8, 11.1], "spread": [1.8, 1.5, 1.2, 1.0]}, "desorption_of_its_by_product": {"log10_prefactor_per_second_at_250_C": 15.3, "arrhenius_activation_energy_eV_at_250_C": {"r²SCAN+rVV10": 0.44, "rev-vdW-DF2": 0.38, "optB88-vdW": 0.43, "HSE06-D3(BJ)": 0.42}, "log10_rate_constant_per_second": {"r²SCAN+rVV10": [10.0, 11.0, 11.7, 12.2], "rev-vdW-DF2": [10.7, 11.6, 12.2, 12.6], "optB88-vdW": [10.1, 11.1, 11.8, 12.2], "HSE06-D3(BJ)": [10.2, 11.2, 11.9, 12.3], "spread": [0.7, 0.6, 0.5, 0.4]}}, "log10_chance_that_a_colliding_molecule_reacts_before_it_leaves": {"r²SCAN+rVV10": [-17.0, -13.7, -11.6, -10.2], "rev-vdW-DF2": [-16.3, -13.3, -11.5, -10.2], "optB88-vdW": [-17.1, -13.9, -11.8, -10.4], "HSE06-D3(BJ)": [-14.6, -12.2, -10.6, -9.5], "spread": [2.5, 1.7, 1.2, 0.9]}, "log10_rate_per_site_per_second_if_it_were_the_only_reaction": {"r²SCAN+rVV10": [-11.8, -8.5, -6.4, -5.0], "rev-vdW-DF2": [-11.0, -8.1, -6.3, -5.0], "optB88-vdW": [-11.9, -8.7, -6.7, -5.3], "HSE06-D3(BJ)": [-9.4, -7.0, -5.5, -4.4], "spread": [2.5, 1.7, 1.2, 0.9]}}, {"equation": "MoOF₃* + H₂ → MoHF₃(OH)*", "note": "By r²SCAN+rVV10 at 150 °C its product mostly falls back, so its rate rests on the assumed further step, and would be higher if that is quicker.", "vibrations": "calculated and estimated", "over_its_transition_state_from_the_bound_molecule": {"log10_prefactor_per_second_at_250_C": 10.2, "log10_rate_constant_per_second": {"r²SCAN+rVV10": [-7.7, -4.3, -2.0, -0.3], "rev-vdW-DF2": [-8.5, -4.9, -2.5, -0.7], "optB88-vdW": [-9.3, -5.6, -3.1, -1.2], "HSE06-D3(BJ)": [-9.5, -5.7, -3.1, -1.3], "spread": [1.8, 1.4, 1.1, 1.0]}}, "log10_rate_per_site_per_second_if_it_were_the_only_reaction": {"r²SCAN+rVV10": [-19.3, -17.6, -16.5, -15.7], "rev-vdW-DF2": [-18.9, -17.3, -16.2, -15.4], "optB88-vdW": [-19.9, -18.1, -16.9, -16.0], "HSE06-D3(BJ)": [-20.7, -18.7, -17.4, -16.5], "spread": [1.8, 1.4, 1.2, 1.1]}}]}, "run_times": ["r²SCAN+rVV10 relaxation, with the learned potential PET-MAD choosing the steps, 11 runs (124 to 126 atoms): 282 to 1,941 s each on 16 vCPUs (AMD EPYC, Intel Xeon).", "r²SCAN+rVV10 single point, with a search for lower electronic states, 17 runs (124 to 126 atoms): 169 to 2,450 s each on 16 vCPUs (AMD EPYC, Intel Xeon).", "r²SCAN+rVV10 relaxation of a molecule in the DFT code, with the learned potential PET-MAD choosing the steps, 2 runs (2 atoms): 11 to 17 s each on 8 vCPUs (AMD EPYC).", "r²SCAN+rVV10 single point of a molecule in the DFT code, with a search for lower electronic states, 2 runs (2 atoms): 14 to 20 s each on 8 vCPUs (AMD EPYC).", "search for the step's paths with the learned potential PET-MAD and D3(BJ), 2 runs (126 atoms): 1,007 to 2,520 s each on 16 vCPUs (AMD EPYC).", "first guesses at the step's saddles with the learned potential PET-MAD and D3(BJ), 2 runs (126 atoms): 290 to 549 s each on 16 vCPUs (AMD EPYC).", "searches for saddles and their ends with a learned potential, and not DFT, 6 runs (126 atoms): 9 to 91 s each on one shared H100.", "turning groups about their bonds, with no energies, 2 runs: 2 to 3 s each on 4 vCPUs (AMD EPYC).", "checks of the proposed structures with the learned potential PET-MAD and D3(BJ), 2 runs (126 atoms): 196 to 220 s each on 8 vCPUs (AMD EPYC, Intel Xeon).", "r²SCAN+rVV10 search for saddles and their ends in the DFT code, with the learned potential PET-MAD choosing the steps, 2 runs (126 atoms): 2,329 to 3,009 s each on 32 vCPUs (AMD EPYC).", "anneals by molecular dynamics, and relaxations with a learned potential, and not DFT, 2 runs (124 to 126 atoms): 38 to 85 s each on one shared H100.", "rev-vdW-DF2 single point of a molecule in the DFT code, with a search for lower electronic states, 2 runs (2 atoms): 11 to 17 s each on 8 vCPUs (AMD EPYC).", "optB88-vdW single point of a molecule in the DFT code, with a search for lower electronic states, 2 runs (2 atoms): 9 to 18 s each on 8 vCPUs (AMD EPYC).", "HSE06-D3(BJ) single point of a molecule in the DFT code, with a search for lower electronic states, 2 runs (2 atoms): 12 to 13 s each on 8 vCPUs (AMD EPYC).", "rev-vdW-DF2 single point, with a search for lower electronic states, 2 runs (124 to 126 atoms): 147 to 560 s each on 16 vCPUs (AMD EPYC, Intel Xeon).", "optB88-vdW single point, with a search for lower electronic states, 2 runs (124 to 126 atoms): 239 to 663 s each on 16 vCPUs (Intel Xeon).", "HSE06-D3(BJ) single point, with a search for lower electronic states, 2 runs (124 to 126 atoms): 1,816 to 3,749 s each on 16 vCPUs (AMD EPYC, Intel Xeon).", "rev-vdW-DF2 single points on 4 structures in the DFT code, with a search for lower electronic states (126 atoms): 579 s on 16 vCPUs (AMD EPYC).", "optB88-vdW single points on 4 structures in the DFT code, with a search for lower electronic states (126 atoms): 1,649 s on 16 vCPUs (Intel Xeon).", "HSE06-D3(BJ) single points on 4 structures in the DFT code, with a search for lower electronic states (126 atoms): 4,339 s on 16 vCPUs (AMD EPYC).", "rev-vdW-DF2 single points on 3 structures in the DFT code, with a search for lower electronic states (126 atoms): 1,488 s on 16 vCPUs (Intel Xeon).", "optB88-vdW single points on 3 structures in the DFT code, with a search for lower electronic states (126 atoms): 861 s on 16 vCPUs (Intel Xeon).", "HSE06-D3(BJ) single points on 3 structures in the DFT code, with a search for lower electronic states (126 atoms): 5,284 s on 16 vCPUs (AMD EPYC).", "r²SCAN+rVV10 force constants by finite differences in the DFT code, 9 runs (124 to 126 atoms): 498 to 3,471 s each on 16 vCPUs (AMD EPYC, Intel Xeon).", "r²SCAN+rVV10 force constants by finite differences in the DFT code, 2 runs (2 atoms): 23 to 192 s each on 8 vCPUs (AMD EPYC, Intel Xeon)."]}